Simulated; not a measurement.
{"formula": "Mo2O5", "space_group": "Pmmn", "property": "band gap and magnetic moments under pressure", "method": {"name": "r²SCAN+U+rVV10 (U = 2.7 eV on Mo), from cells of slightly less and more volume with the shape and atoms relaxed, at 0 K", "program": "dft", "known_error": "In our tests of r²SCAN on nine mostly stiff crystals without moments, the gap's dE/d ln V was on average 1.0 eV from the measured one and its dE/dP 7 meV per GPa, though a soft crystal's error per GPa can be many times that, and those tests say nothing of a magnet's slopes."}, "notes": ["The remaining notes are on the crystal's structure and ground state.", "r²SCAN+U+rVV10 can choose the wrong magnetic order, or give one to a crystal that really has none.", "A U can give moments to a compound with one d electron that really has none, as it does the metal SrVO₃, and VO₂, whose ions really pair."], "caution": "The crystal's structure or ground state is in some doubt; see the notes after the results.", "structure": {"origin_choice": 2, "cell": {"a": 3.867, "b": 12.201, "c": 4.031}, "sites": [["Mo", "4e", 0.25, 0.0984, 0.1066], ["O", "2a", 0.25, 0.25, 1.018], ["O", "4e", 0.25, 0.0972, 0.5287], ["O", "4e", 0.25, 0.5677, 0.9937]], "relaxed_in": "r²SCAN+U+rVV10 (U = 2.7 eV on Mo)", "starting_structure": "a calculated one from the Materials Project"}, "values": {"gap_slope_with_pressure_meV_per_GPa": -34.0, "gap_slope_with_log_volume_eV": 3.94, "least_direct_gap_slope_with_log_volume_eV": 3.36, "log_moment_slope_with_log_volume": 0.47, "hydrostatic_bulk_modulus_GPa": 116}, "ground_state": {"method": "r²SCAN+U+rVV10", "program": "dft", "energy_above_hull_meV_per_atom": 63, "band_gap_eV": 1.24, "magnetic_order": "antiferromagnetic"}, "notes_on_the_results": {"notes": ["With 2% less and more volume (steps of 0.02 in ln V), and the shape and atoms relaxed, in the same magnetic order, the pressure changes by +2.59 and −2.04 GPa, which is a bulk modulus of 116 GPa. Each 1% of volume changes a by 0.22%, b by 0.14% and c by 0.65%.", "The r²SCAN+U+rVV10 gap changes by −81 meV when squeezed and by +76 meV when stretched, so dE/d ln V is 3.94 eV and dE/dP is −34.0 meV per GPa.", "The least direct gap changes by −68 meV when squeezed and by +67 meV when stretched, so its dE/d ln V is 3.36 eV and its dE/dP is −29.0 meV per GPa.", "The integral of the spin density's size, which is 0.29 μB per atom, changes by −0.97% when squeezed and by +0.91% when stretched, so d ln m/d ln V is 0.47.", "The remaining notes are on the crystal's structure and ground state.", "The crystal's strongest bonds, judged by their lengths, formed layers before its relaxation, and now form a three-dimensional network.", "A U works against bonds between atoms of Mo or W, and favours moments in their place. In this crystal, atoms of Mo or W have moments, and their polyhedra share edges or faces. Not all such neighbours really bond. But if these do, their moments, their couplings and the gap may be false, and a form with shorter bonds may be more stable. An oxide may also seem much more stable than it is: of 36 with such moments, the U lowered the energy above the hull in 28, and by over 100 meV per atom in 11.", "The gap in r²SCAN+U+rVV10 may be too narrow, but a U on Mo or W can also open a gap in a crystal that is really a metal."]}, "run_times": {"this_property": ["r²SCAN+U+rVV10 relaxation in a fixed cell, 8 runs (14 atoms, 196 k-points, spin-polarised): from 15 s (1 step) to 56 s (6 steps) on 16 vCPUs (AMD EPYC), summing to 4.0 min.", "r²SCAN+U+rVV10 single point with band energies, 3 runs (14 atoms, 196 k-points, spin-polarised): from 15 s (bands at 40 k-points) to 17 s (bands at 62 k-points) on 16 vCPUs, summing to 48 s.", "Together these used 77 vCPU-minutes."]}}